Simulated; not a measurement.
{"formula": "CaY2Mg2", "space_group": "Cmcm", "property": "Bader charges", "method": {"name": "r²SCAN, with Bader's analysis of the density", "program": "our DFT code", "known_error": "In our tests on over 100 crystals, our DFT code's and VASP's mean charges of an element differed by 0.01 e in the median, and by about 0.3 e at most, in perchlorates, where our DFT code's match a calculation with all the electrons."}, "notes": ["Sites are numbered by element in the order of the structure's list, and are given only where an element's atoms differ by 0.05 e or more.", "A Bader charge is not an oxidation state: in a salt it's usually smaller, and in an alloy it also counts how the atoms share the space.", "Our own script averages the atoms' charges, and gives any maximum of the density on a bond between two like atoms of a non-metal or metalloid to those atoms.", "Electrons between the atoms, as in an electride, count as an atom's unless the density has a maximum there."], "caution": "The crystal's structure or ground state is in some doubt; see the notes after the results.", "values": {"mean_charges_e": {"Ca": 1.2, "Y": 0.43, "Mg": -1.03}, "charges_of_unlike_sites_e": {"Y1": -0.07, "Y2": 0.93, "Mg1": -1.16, "Mg2": -0.9}, "mean_basin_volumes_Å3": {"Ca": 17.7, "Y": 30.8, "Mg": 35.8}}, "structure": {"cell": {"a": 3.769, "b": 28.656, "c": 5.586}, "sites": [["Ca", "4c", 0, 0.1498, 0.25], ["Y", "4c", 0, 0.7655, 0.25], ["Y", "4c", 0, 0.9554, 0.25], ["Mg", "4c", 0, 0.3602, 0.25], ["Mg", "4c", 0, 0.5498, 0.25]], "relaxed_in": "r²SCAN", "starting_structure": "a calculated one from the Alexandria database"}, "ground_state": {"method": "r²SCAN", "program": "our DFT code", "energy_above_hull_meV_per_atom": 44, "magnetic_order": "antiferromagnetic"}, "notes_on_the_results": {"notes": ["The remaining notes are on the crystal's structure and ground state.", "DFT often gives a metal weak moments that the real one lacks, so this one's may not be real.", "In its magnetic order, a distortion strains the crystal by up to 0.2% and shifts atoms by up to 0.01 Å, which is averaged out in the structure that is given."]}, "run_times": {"this_property": ["Our DFT code, r²SCAN single point with Bader charges, 2 runs (20 atoms, 225 k-points, spin-polarised): 1.8 to 5.5 min each on 16 vCPUs (AMD EPYC)."]}}